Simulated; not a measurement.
{"formula": "Ca2CoScO6", "space_group": "P2_1/c", "property": "electric field gradients and quadrupole couplings", "method": {"name": "r²SCAN+U (U = 2.3 eV on Co)", "program": "dft", "known_error": "In our tests on 74 crystals, none a known magnet or with a U, 83 quadrupole couplings lay typically 10% from the measured ones, but small ones can be far off, and in four salts with nearly degenerate d orbitals Fe's Mössbauer splittings were mostly 1.6 to 3 times too large."}, "notes": ["The gradients are for atoms at rest. Vzz is the tensor's principal value of largest size. A coupling is the size of eQVzz/h, for the isotope's tabulated quadrupole moment Q (Stone, IAEA, INDC(NDS)-0833, 2021). A site's number counts its element's sites in the structure's order.", "The gradients are those of the magnetic state, whose order, uneven filling of the orbitals or slight distortion can give a site a gradient or an asymmetry that the structure's symmetry forbids. Where it makes a site's atoms differ, the largest is given. An NQR line leaves out the hyperfine field of that order, which would split it.", "The remaining notes are on the crystal's structure and ground state.", "In our tests on oxides, the gap in r²SCAN with a U missed measured ones by 0.5 eV on average, and was about as often too wide as too narrow.", "r²SCAN+U can choose the wrong magnetic order, or give one to a crystal that really has none."], "caution": "The crystal's structure or ground state is in some doubt; see the notes after the results.", "structure": {"cell": {"a": 5.34, "b": 5.452, "c": 9.305, "beta": 124.66}, "sites": [["Ca", "4e", 0.2393, 0.0473, 0.75], ["Co", "2a", 0, 0, 0], ["Sc", "2d", 0.5, 0, 0.5], ["O", "4e", 0.1482, 0.222, 0.4586], ["O", "4e", 0.2379, 0.6946, 0.4601], ["O", "4e", 0.3148, 0.0207, 0.2371]], "relaxed_in": "r²SCAN+U (U = 2.3 eV on Co)", "starting_structure": "a calculated one from the Alexandria database"}, "values": {"sites": {"Ca": {"Vzz_1e21_V_per_m2": -2.08, "asymmetry": 0.28, "isotope": "43Ca", "quadrupole_coupling_size_MHz": 2.05, "highest_NQR_line_MHz": 0.436}, "Co": {"Vzz_1e21_V_per_m2": 16.1, "asymmetry": 0.42, "isotope": "59Co", "quadrupole_coupling_size_MHz": 164, "highest_NQR_line_MHz": 34.4}, "Sc": {"Vzz_1e21_V_per_m2": -0.9, "asymmetry": 0.56, "Vzz_axis": "towards a neighbouring O", "isotope": "45Sc", "quadrupole_coupling_size_MHz": 4.81, "highest_NQR_line_MHz": 0.998}, "O1": {"Vzz_1e21_V_per_m2": 11.0, "asymmetry": 0.26, "isotope": "17O", "quadrupole_coupling_size_MHz": 6.79, "highest_NQR_line_MHz": 2.01}, "O2": {"Vzz_1e21_V_per_m2": 10.8, "asymmetry": 0.13, "isotope": "17O", "quadrupole_coupling_size_MHz": 6.67, "highest_NQR_line_MHz": 1.99}, "O3": {"Vzz_1e21_V_per_m2": 11.2, "asymmetry": 0.29, "isotope": "17O", "quadrupole_coupling_size_MHz": 6.9, "highest_NQR_line_MHz": 2.04}}}, "ground_state": {"method": "r²SCAN+U", "program": "dft", "energy_above_hull_meV_per_atom": 99, "magnetic_order": "antiferromagnetic"}, "notes_on_the_results": {"notes": ["The remaining notes are on the crystal's structure and ground state.", "The electrons with a U may settle in several states, and this is the lowest that a search found in this cell."]}, "run_times": {"this_property": ["r²SCAN+U single point with electric field gradients (40 atoms, 96 k-points, spin-polarised): 2.1 min on 16 vCPUs (AMD EPYC)."]}}